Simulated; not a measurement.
{"formula": "BaSrVS4", "space_group": "P2_1/m", "property": "effective masses", "method": {"name": "r²SCAN+rVV10 without spin–orbit coupling or phonons, as the bare bands' conductivity masses, averaged over each edge's carriers at 300 K", "program": "The DFT code and BoltzTraP2 26.3.1", "known_error": "We have no test on magnets or on bands as narrow as its holes', whose masses depend strongly on the functional, and whose real carriers often hop as small polarons."}, "notes": ["A carrier's mass is the harmonic mean over directions.", "The distance to the next band is the least at one k-point, among the states within 0.1 eV of the edge.", "The masses are averaged over magnetic domains.", "A density-of-states mass is that of one band with both spins which would hold as many carriers.", "The moments are held in their order, which a real crystal may have lost at 300 K. Another order, even of nearly the same energy, can halve or double a heavy mass.", "Coordinates of k are in the reciprocal axes of the conventional cell.", "The remaining notes are on the crystal's structure and ground state.", "r²SCAN+rVV10 can choose the wrong magnetic order, or give one to a crystal that really has none."], "caution": "Some of these results are doubtful; see the notes after them.", "values": {"electron_mass_mₑ": 2.9, "electron_masses_by_direction_mₑ": {"along b": 1.9, "at 15° from a": 3.2, "at 15° from the normal to the ab plane": 5.2}, "electron_density_of_states_mass_mₑ": 2.7, "effective_density_of_conduction_states_at_300_K_per_cm3": 1.1e+20, "conduction_bottom_at": "near k = (0.06, 0.17, −0.16)", "distance_to_the_next_conduction_band_of_its_spin_eV": 0.01, "distance_to_the_conduction_bottom_of_the_other_spin_eV": 0.64, "hole_mass_mₑ": 4.4, "hole_masses_by_direction_mₑ": {"along b": 3.2, "along [10−1]": 5.1, "at 15° from [101]": 5.8}, "hole_density_of_states_mass_mₑ": 4.0, "effective_density_of_valence_states_at_300_K_per_cm3": 2e+20, "valence_top_at": "near k = (0.39, 0.01, −0.6)", "distance_to_the_next_valence_band_of_its_spin_eV": 0.01, "distance_to_the_valence_top_of_the_other_spin_eV": 1.54}, "structure": {"cell": {"a": 6.709, "b": 6.574, "c": 8.678, "beta": 108.63}, "sites": [["Ba", "2e", 0.213, 0.25, 0.4254], ["Sr", "2e", 0.2781, 0.25, 0.9527], ["V", "2e", 0.7135, 0.25, 0.8028], ["S", "2e", 0.8899, 0.25, 0.0634], ["S", "2e", 0.9149, 0.25, 0.6432], ["S", "4f", 0.5073, 0.0054, 0.2546]], "relaxed_in": "r²SCAN+rVV10", "starting_structure": "a calculated one from the Alexandria database"}, "ground_state": {"method": "r²SCAN+rVV10", "program": "dft", "energy_above_hull_meV_per_atom": 41, "magnetic_order": "ferromagnetic", "kind_of_order_is_decided_in_this_method": false}, "notes_on_the_results": {"notes": ["HSE06 puts the conduction bottom at Γ, so the electrons' masses may differ from these.", "HSE06 puts the valence top at Γ, so the holes' masses may differ from these.", "The gap of these bands, 0.14 eV, is well under HSE06's, 1.44, but HSE06 can overstate the gaps of such compounds, so either may be the nearer.", "The real crystal may be a metal, without these band edges.", "The remaining notes are on the crystal's structure and ground state.", "The magnetic order is undecided, since an order that lay near or below parallel spins in rougher runs has no final run on this structure.", "A distortion to a lower symmetry strains the crystal by up to 0.5% and shifts atoms by up to 0.03 Å, which is averaged out in the structure that is given.", "Calculated moments can open a gap as narrow as this crystal's in one that is really a metal, as r²SCAN's do in TaSe₂, though a real gap may also be wider."]}, "run_times": {"this_property": ["r²SCAN+rVV10 single point with band energies, 6 runs (14 atoms, 96 k-points, spin-polarised): from 23 s (bands at 2 k-points) to 54 s (bands at 320 k-points) on 16 vCPUs (AMD EPYC), summing to 4.0 min.", "BoltzTraP2, band interpolation and Boltzmann transport (14 atoms, 4 bands, 601 irreducible k-points): 6 s on 4 vCPUs (AMD EPYC).", "Together these used 64 vCPU-minutes."]}}